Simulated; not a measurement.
{"series": "Crystals of Ir with 2 ligands bound by 2 C, 1 ligand bound by 5 C", "what_changes": "the ligands, or the crystal's form", "about": "These values are gathered from the members' own records, and the series may have further members that aren't given here. A pair of members is compared in the methods that have both. The methods disagree on it if two put it in opposite orders, each by more than any stated margin, and it's otherwise too close to tell if one is within that margin. Signs are counted likewise. A percentage is null where the mean size is within the margin. Agreement between methods doesn't show that they're right.", "quantities": [{"quantity": "the static energy of sublimation, in kJ/mol", "methods_and_checks": ["Plane-wave PAW DFT in VASP 6.6.1, at 520 eV, without spin–orbit coupling. rev-vdW-DF2 relaxed the crystal, with its cell and in its starting symmetry unless a mode at Γ proved clearly unstable, and the free molecule. r²SCAN-D4, r²SCAN+rVV10 and, in all but the dearest crystals, PBE0-D4 are single points on those structures. The compound is taken to stay this crystal and to evaporate whole: melting, other crystal forms, the loss of a ligand and decomposition weren't calculated, so a value doesn't show that it can be sublimed. In a check against measurements, rev-vdW-DF2 met our marks for enthalpies and temperatures, but missed our mark for changes between like compounds. They're mostly halides, carbonyls, cyclopentadienyls and β-diketonates, with no amide or alkoxide. Some vibrations, single points and gases' shapes were redone after its first scores. On 69 measured crystals the enthalpy's mean error was 13% in rev-vdW-DF2, 13% in r²SCAN-D4, 19% in r²SCAN+rVV10 and 11% in PBE0-D4, with biases of +8%, +3%, +17% and +3%. Part of that is the measurements', as two of one compound differ by 13% on average, in the 39 that have several. In rev-vdW-DF2 the change between 92 like pairs was off by 14 kJ/mol (81% of its mean size), with the right sign in 40 of the 53 changes of 10 kJ/mol or more. On 29, the kelvins at which a measured pressure is reached were off by 8%, 12%, 8% and 12%, in that order of methods, and the pressures by a mean 1.0, 1.6, 1.0 and 1.7 powers of ten. For the 16 metal-organics, hypothetical packings included, log10 of the calculated pressure over the measured one averaged +1.2, +1.9, +0.1 and +2.4, and 9 M(acac)3's entropies of sublimation were 12 to 20% too high, which r²SCAN+rVV10's high enthalpies offset. Hypothetical packings were off by 24% in 25 enthalpies and 15% in 6 temperatures, in rev-vdW-DF2. The worst temperature, ZrBr4's, was off by -44%."], "members": [{"member": "Ir(C12H21Si)(C2H4)2 (C12H21Si is Cc1c(C)c([Si](C)(C)C)[c-](C)c1C; C2H4 is C=C) in P-1, hypothetical, packed as its analogue in COD 4068705", "rev-vdW-DF2": 115.9, "r²SCAN-D4": 104.7, "r²SCAN+rVV10": 119.4, "PBE0-D4": 101.0}, {"member": "Ir(C16H27)(C2H4)2 (C16H27 is Cc1c(C(C)C)c(C(C)C)[c-](C)c1C(C)C; C2H4 is C=C) in P2_1/c, hypothetical, packed as its analogue in COD 4061327", "rev-vdW-DF2": 116.4, "r²SCAN-D4": 102.5, "r²SCAN+rVV10": 120.3, "PBE0-D4": 97.3}], "agreement": {"margin": 2.0, "all methods": {"on_each_member's_sign": {"agree": 2, "disagree": 0}, "on_each_pair's_order": {"agree": 0, "disagree": 0, "too_close_to_tell": 1}}, "r²SCAN-D4 against rev-vdW-DF2": {"on_each_member's_sign": {"agree": 2, "disagree": 0}, "on_each_pair's_order": {"agree": 0, "disagree": 0, "too_close_to_tell": 1}, "mean_difference": -12.6, "mean_absolute_difference_as_percent_of_the_mean_size": 10.8, "mean_absolute_difference_in_changes_between_members_as_percent_of_their_mean_size": null}, "r²SCAN+rVV10 against rev-vdW-DF2": {"on_each_member's_sign": {"agree": 2, "disagree": 0}, "on_each_pair's_order": {"agree": 0, "disagree": 0, "too_close_to_tell": 1}, "mean_difference": 3.7, "mean_absolute_difference_as_percent_of_the_mean_size": 3.2, "mean_absolute_difference_in_changes_between_members_as_percent_of_their_mean_size": null}, "PBE0-D4 against rev-vdW-DF2": {"on_each_member's_sign": {"agree": 2, "disagree": 0}, "on_each_pair's_order": {"agree": 0, "disagree": 0, "too_close_to_tell": 1}, "mean_difference": -17.0, "mean_absolute_difference_as_percent_of_the_mean_size": 14.6, "mean_absolute_difference_in_changes_between_members_as_percent_of_their_mean_size": null}}}]}